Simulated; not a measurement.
{"formula": "Pb(OH)Cl", "space_group": "C2/m", "property": "point defect", "of": {"defect": "Cl vacancy"}, "method": {"name": "HSE06 supercell at one k-point, with the atoms held where r²SCAN+rVV10 left them after a search in PBEsol, and corrected for its size", "program": "VASP 6.6.1, with our DFT code for the band gap and the permittivities, and pydefect 0.10.1 for the correction", "known_error": "Seven anion vacancies' levels were 0.5 eV from measured ones on average."}, "notes": ["Charges from +3 to −1 were calculated, in a supercell of 64 atoms whose images lie 10.8 Å apart. There, at one mean-value k-point, away from Γ, VASP relaxed 15 defect structures with PBEsol, and then, with r²SCAN+rVV10, the best at each charge that the defect held. A relaxation stops, often at its first step in the second functional, once it is predicted to gain under 4 meV more in the first or 8 meV in the second, and that gain is counted. One that runs out of steps may have up to 50 meV left. The size correction (after Kumagai and Oba) uses a static permittivity of 15 to 27 by axis.", "Only the nearest neighbours are listed, so longer bonds may be left out.", "In such a compound of Pb, HSE06's gap may be too wide as well as too narrow, and the levels' depths err with it.", "The remaining notes are on the crystal's structure and ground state.", "The gap in r²SCAN+rVV10 is typically 20 to 30% too narrow, by our tests.", "With spin–orbit coupling a gap in r²SCAN+rVV10 is usually too narrow, so it needn't be nearer the real one than the gap without."], "caution": "Some of these results are doubtful; see the notes after them.", "structure": {"cell": {"a": 10.811, "b": 3.996, "c": 7.202, "beta": 117.46}, "sites": [["Pb", "4i", 0.1716, 0, 0.2379], ["O", "4i", 0.2002, 0, 0.5875], ["H", "4i", 0.1177, 0, 0.6078], ["Cl", "4i", 0.4334, 0, 0.1928]], "relaxed_in": "r²SCAN+rVV10", "starting_structure": "a measured one from the Crystallography Open Database"}, "values": {"host_band_gap_eV": 3.78, "stable_charges": null, "transition_levels": [{"charges": "+1/-1", "above_valence_band_eV": null, "below_conduction_band_eV": null}]}, "ground_state": {"method": "r²SCAN+rVV10", "program": "our DFT code", "energy_above_hull_meV_per_atom": 0, "magnetic_order": "none"}, "repeats": [{"of": "the study of a defect in HSE06", "report": ["Where the record gives no value, any figure that this repeat has for it isn't a value either.", "Our DFT code repeated one HSE06 run for each charge that counts, on the structure that was picked from VASP's runs, with its own PAW files. Counting from the valence-band top, it has (+1/−1) unsettled at 3.33 eV (unsettled at 3.33 eV). VASP's values are in brackets. The gap, the step from the supercell's k-point to the true valence-band top and the permittivity weren't repeated. Our DFT code's orbitals weren't examined, so VASP's runs decide which states count.", "These further numbers aren't settled. A state at a charge of 0 isn't counted, since a carrier is bound less than in r²SCAN with its self-interaction taken out. If it is counted, then by our DFT code's own states, at +1, 0 and −1, the metastable (+1/0) lies 0.38 eV below the conduction-band bottom.", "The repeat doesn't remove any doubt that the notes give."], "run_times": {"this_calculation": ["Our DFT code, HSE06 single point, 4 runs (1 k-point): from 62 s (63 atoms, charged cell) to 3.1 min (63 atoms, spin-polarised) on 16 vCPUs (Intel Xeon), summing to 6.8 min.", "pydefect, finite-size charge corrections, 2 runs: 2 s each on 4 vCPUs (Intel Xeon).", "Our DFT code, r²SCAN+rVV10 single point with band energies (8 atoms, 144 k-points, bands at 26 k-points): 9 s on 4 vCPUs (Intel Xeon).", "Together these used 1.8 vCPU-hours."]}}], "notes_on_the_results": {"notes": ["VASP then ran HSE06 on four of the defect's structures and on the perfect cell, with the atoms held. Those are the states that were stable in r²SCAN or might become so, and the hybrid hasn't tested any other charge. The valence-band top is the perfect cell's highest level, moved by r²SCAN's step from its k-point to the true top, and the gap of 3.8 eV is HSE06's by our DFT code. These values leave out spin–orbit coupling, which narrows the ground state's gap by 0.29 eV.", "As the Fermi level rises through the gap, the defect's charge seems to go from +1 to −1. (+1/−1) isn't settled: at a charge of 0, the study in r²SCAN, with self-interaction taken out, traps its electron, and the hybrid binds it less than that study does, and by under 0.6 eV if at all, on a structure from that study. Whatever that state's energy, the charges +1 and −1 cross 3.33 eV above the valence-band top and 0.45 eV below the conduction-band bottom, so the donor level is at least that deep. The charge of −1 may not be stable at all, since the state at a charge of 0 may lie lower.", "Counting from the valence-band top, the study from r²SCAN+rVV10's energies, in the same gap, has (+1/0) at 2.86 eV; (0/−1) unsettled at 3.54 eV. That study's energy at a charge of 0 isn't plain r²SCAN's, whose self-interaction tends to spread a carrier. The trapped electron's energy is taken from its orbital, as calculated in the same structure without that carrier.", "At a charge of +1, its 2 nearest H (at first 2.66 Å away) move about 0.1 Å outwards, and its 3 nearest Pb (at first 2.99 to 3.16 Å away) move about 0.15 Å outwards. At a charge of −1, one Pb atom nearby moves 1.1 Å towards the site, and then has 3 O at 2.49 to 2.67 Å and 3 H at 3.00 to 3.03 Å, while one other Pb atom moves 1.0 Å towards the site.", "With self-interaction taken out, the study in r²SCAN traps an electron 0.93 eV from the conduction-band bottom, at a charge of 0. Methods can differ by half an eV or more on such a carrier, even on one structure.", "These further numbers aren't settled. A state at a charge of 0 isn't counted, since a carrier is bound less than in r²SCAN with its self-interaction taken out. If it is counted, then by HSE06's own states, at +1, 0 and −1, the metastable (+1/0) lies 0.38 eV below the conduction-band bottom."]}, "run_times": {"this_property": ["Our DFT code, r²SCAN single point, 2 runs (8 atoms): 6 s (72 k-points) and 9 s (288 k-points) on 4 vCPUs (AMD EPYC).", "Our DFT code, r²SCAN single point with band energies, 3 runs (8 atoms, 72 k-points): from 7 s (bands at 29 k-points) to 11 s (bands at 150 k-points) on 4 vCPUs (AMD EPYC), summing to 25 s.", "Our DFT code, HSE06 single point with band energies (8 atoms, 36 k-points, bands at 2 k-points): 16 s on 16 vCPUs (AMD EPYC).", "Our DFT code, r²SCAN single point with band energies (8 atoms, 144 k-points, bands at 4 k-points): 9 s on 4 vCPUs (AMD EPYC).", "Our DFT code, r²SCAN DFPT Γ-point phonons, permittivity and Born charges with their ground state (8 atoms, 72 k-points, further k-points of its own for the field's response): 15 s on 16 vCPUs (AMD EPYC).", "Our DFT code, r²SCAN DFPT Γ-point phonons with their ground state (8 atoms, 288 k-points): 18 s on 16 vCPUs (AMD EPYC).", "pydefect, finite-size charge corrections, 24 runs: 2 to 9 s each on 4 vCPUs, summing to 77 s.", "Its runs, timed or not, include those on the perfect crystal, and the semilocal search for the defect's structures."]}}